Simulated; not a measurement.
{"formula": "Li3AlBi2", "space_group": "Ibam", "property": "phonon spectrum", "method": {"name": "harmonic phonons by finite displacements in r²SCAN", "program": "The DFT code for the forces and phonopy 4.13 for the interpolation, with our own scripts for the force constants and sums", "known_error": "In our tests of r²SCAN on insulators without moments, the highest optical frequency at Γ, without any longitudinal shift, was typically 1.3% from the measured one (91 crystals) and the entropy at 298 K 1.2% (62), with nine in ten within about 6 and 4%, but one soft polar mode was 30% too low."}, "notes": ["The force constants are from frozen waves at 5 distinct wavevectors, on a superlattice that is at least 12 Å across. The softest waves were calculated again with more k-points.", "The sums over the modes are given whether or not the crystal survives to each temperature, and leave out anharmonicity and thermal expansion.", "An instability between the calculated wavevectors could be missed, as could a weak one to a uniform strain.", "The Debye temperature is that of a Debye spectrum with the same mean frequency, and can lie far from the usual one, which rests on the sound waves.", "Wavevectors q are in the reciprocal axes of the conventional cell. After ≡ comes the shortest equivalent one.", "The vibrations are calculated without spin–orbit coupling, which can shift them with such heavy atoms.", "The remaining notes are on the crystal's structure and ground state.", "Without spin–orbit coupling, the gap in r²SCAN of a compound of Pb, Bi or Po can be far wider than the real one, as it is in PbTe and Bi₂Te₃.", "With spin–orbit coupling a gap in r²SCAN is usually too narrow, so it needn't be nearer the real one than the gap without."], "caution": "Some of these results are doubtful; see the notes after them.", "values": {"has_imaginary_modes": false, "highest_frequency_cm-1": 371, "optical_frequencies_at_gamma_cm-1": [49, 52, 54, 54, 55, 59, 63, 67, 69, 78, 85, 91, 92, 202, 203, 205, 205, 210, 212, 220, 222, 227, 228, 235, 241, 265, 275, 275, 315, 331, 349, 350, 370], "frequencies_at_zone_boundary_cm-1": {"q = (0, 0, 1) ≡ (0, 1, 0)": [18, 23, 48, 50, 51, 53, 53, 62, 63, 64, 64, 68, 69, 72, 92, 105, 197, 198, 205, 206, 210, 220, 228, 228, 228, 229, 234, 263, 274, 275, 278, 315, 334, 349, 350, 371], "q = (0, 1/2, 1/2)": [32, 32, 42, 42, 48, 48, 62, 62, 72, 72, 81, 81, 86, 86, 108, 108, 200, 200, 208, 208, 210, 210, 226, 226, 237, 237, 251, 251, 260, 260, 304, 304, 320, 320, 363, 363], "q = (1/2, 1/2, 0)": [35, 39, 39, 54, 60, 61, 62, 66, 68, 68, 70, 71, 75, 84, 92, 93, 195, 196, 205, 209, 209, 222, 223, 225, 228, 235, 250, 270, 276, 285, 287, 312, 329, 330, 336, 349], "q = (1/2, 0, 1/2)": [35, 35, 43, 43, 46, 46, 56, 56, 77, 77, 87, 87, 89, 89, 110, 110, 197, 197, 200, 200, 216, 216, 224, 224, 244, 244, 272, 272, 284, 284, 320, 320, 329, 329, 349, 349]}, "dispersion_cm-1": {"(ζ, 0, 0)": {"ζ = 0": [0, 0, 0, 49, 52, 54, 54, 55, 59, 63, 67, 69, 78, 85, 91, 92, 202, 203, 205, 205, 210, 212, 221, 222, 227, 229, 235, 241, 265, 275, 275, 315, 331, 349, 350, 370], "ζ = 1/2*": [29, 37, 42, 43, 55, 57, 62, 63, 67, 68, 73, 76, 81, 89, 92, 93, 192, 195, 205, 209, 215, 222, 225, 227, 228, 229, 243, 276, 276, 283, 288, 312, 328, 331, 336, 349], "ζ = 1": [18, 23, 48, 50, 51, 53, 53, 62, 63, 64, 64, 68, 69, 72, 92, 105, 197, 198, 205, 206, 210, 220, 228, 228, 228, 229, 234, 263, 274, 275, 278, 315, 334, 349, 350, 371]}, "(0, ζ, 0)": {"ζ = 0": [0, 0, 0, 49, 52, 54, 54, 55, 59, 63, 67, 69, 78, 85, 91, 92, 202, 203, 205, 205, 210, 212, 221, 222, 227, 229, 235, 241, 265, 275, 275, 315, 331, 349, 350, 370], "ζ = 1/2*": [12, 16, 34, 50, 52, 52, 53, 59, 61, 61, 65, 69, 74, 79, 92, 99, 198, 200, 204, 208, 212, 214, 222, 224, 229, 231, 237, 257, 264, 275, 276, 315, 332, 349, 350, 370], "ζ = 1": [18, 23, 48, 50, 51, 53, 53, 62, 63, 64, 64, 68, 69, 72, 92, 105, 197, 198, 205, 206, 210, 220, 228, 228, 228, 229, 234, 263, 274, 275, 278, 315, 334, 349, 350, 371]}, "(0, 0, ζ)": {"ζ = 0": [0, 0, 0, 49, 52, 54, 54, 55, 59, 63, 67, 69, 78, 85, 91, 92, 202, 203, 205, 205, 210, 212, 221, 222, 227, 229, 235, 241, 265, 275, 275, 315, 331, 349, 350, 370], "ζ = 1/2*": [27, 38, 40, 43, 46, 49, 59, 64, 69, 72, 79, 85, 86, 86, 104, 114, 200, 200, 204, 208, 211, 212, 225, 226, 227, 245, 246, 257, 258, 261, 304, 305, 319, 321, 362, 363], "ζ = 1": [18, 23, 48, 50, 51, 53, 53, 62, 63, 64, 64, 68, 69, 72, 92, 105, 197, 198, 205, 206, 210, 220, 228, 228, 228, 229, 234, 263, 274, 275, 278, 315, 334, 349, 350, 371]}}, "density_of_states": {"bin_width_cm-1": 20, "percent_of_modes": [1, 5, 13, 13, 9, 3, 0, 0, 0, 5, 12, 9, 5, 6, 3, 4, 5, 4, 1]}, "mean_frequency_cm-1": 173, "mean_frequency_by_element_cm-1": {"Li": 223, "Al": 233, "Bi": 67}, "debye_temperature_of_the_mean_frequency_K": 331, "widest_gap_cm-1": 76, "branch_groups": [{"branches": 16, "range_cm-1": [0, 114], "kinetic_energy_percent": {"Bi": 72, "Li": 26}}, {"branches": 20, "range_cm-1": [190, 371], "kinetic_energy_percent": {"Li": 69, "Al": 28}}], "zero_point_energy_meV_per_atom": 32.1, "vibrational_free_energy_meV_per_atom": {"50 K": 31, "100 K": 25, "200 K": 2, "298 K": -31, "600 K": -175, "1000 K": -426}, "vibrational_entropy_J_per_K_mol_atoms": {"50 K": 6.8, "100 K": 15.1, "200 K": 28.0, "298 K": 36.9, "600 K": 53.6, "1000 K": 66.2}, "isochoric_heat_capacity_J_per_K_mol_atoms": {"50 K": 9.0, "100 K": 15.3, "200 K": 21.3, "298 K": 23.1, "600 K": 24.5, "1000 K": 24.8}, "isochoric_specific_heat_at_298_K_J_per_g_K": 0.298, "mean_on_site_force_constant_N_per_m": {"Li": 24, "Al": 92, "Bi": 80}, "rms_displacement_along_one_axis_at_298_K_Å": null, "rms_displacement_along_one_axis_at_0_K_Å": {"Li": 0.122, "Al": 0.059, "Bi": 0.04}, "rms_displacement_by_axis_at_298_K_Å": null}, "structure": {"cell": {"a": 6.003, "b": 14.149, "c": 6.576}, "sites": [["Li", "4a", 0, 0, 0.25], ["Li", "8j", 0.2433, 0.1689, 0], ["Al", "4b", 0.5, 0, 0.25], ["Bi", "8j", 0.2384, 0.3754, 0]], "relaxed_in": "r²SCAN", "starting_structure": "a calculated one from the Open Quantum Materials Database"}, "ground_state": {"method": "r²SCAN", "program": "dft", "energy_above_hull_meV_per_atom": 0, "magnetic_order": "none"}, "notes_on_the_results": {"notes": ["With so small a gap the electrons are smeared by 0.15 eV, as a metal's are, which can put some of them across it.", "The band gap in r²SCAN is too small for Born charges, so the LO–TO splitting is left out near Γ, and the top of each band of modes may be too low. So may the highest frequency, and any gap between the bands may be too wide or not be real.", "The zone's boundary is listed only where a wave doubles the cell. The softest mode there has 92% of its kinetic energy on Bi, and moves the atoms mostly along c.", "In the interpolation, a few waves near zero frequency give 12% of the atoms' mass-weighted mean square displacement when warm. So the displacements at 298 K are unsettled and may be far off, and those at 0 K and the sums at 50 to 200 K are less sure than the rest.", "The dispersion's lines are in the reciprocal axes of the conventional cell, and run from Γ up to the wave that doubles the primitive cell. A point with * is interpolated, which is least sure for the lowest branches, and can make a real mode imaginary. Here the interpolation may well make the lowest modes too soft. Without the LO–TO splitting, its longitudinal modes may be too low at ζ = 0, and any interpolated point is less sure.", "The remaining notes are on the crystal's structure and ground state.", "Spin–orbit coupling takes the ground state's density of states at the Fermi level from 0.00 to 0.04 per eV per atom."]}, "run_times": {"this_property": ["r²SCAN single point (12 atoms, 256 k-points): 15 s on 4 vCPUs (AMD EPYC).", "r²SCAN single point, 76 runs: from 9 s (12 atoms, 600 k-points) to 2.4 min (24 atoms, 300 k-points) on 16 vCPUs, summing to 48 min.", "phonopy, phonon spectrum and thermal properties from given force constants (12 atoms): 2 s on 4 vCPUs (AMD EPYC).", "phonopy, phonon density of states from given force constants (12 atoms): 1 s on 4 vCPUs (AMD EPYC).", "phonopy, phonon dispersion from given force constants (12 atoms): 2 s on 4 vCPUs (AMD EPYC).", "Together these used 13 vCPU-hours."]}}